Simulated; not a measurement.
{"formula": "K2AgVS4", "space_group": "Fddd", "property": "a U for most anions' p and metals' d shells, and the gap", "method": {"name": "ACBN0, starting from the crystal as relaxed in r²SCAN+rVV10", "program": "Octopus 16.4; Quantum ESPRESSO 7.5", "run_in": "PBEsol+U by ACBN0", "as_run": ["Octopus calculated a U, less its J, for each shell below, from its own orbitals and occupations by ACBN0, self-consistently in PBEsol, without spin or spin–orbit coupling and with no atom moved."], "by_quantity": ["band gap: PBEsol with ACBN0's U's"], "in_general": "ACBN0 gives most anions' p shells and most metals' filled or filling d shells a U, from their Hartree–Fock energy, self-consistently in PBEsol without spin–orbit coupling. Its orbitals aren't orthogonalised, which can change gaps by 1 eV. A magnet starts from its ground state's order, and its orbitals' states aren't searched. On 67 crystals, four magnetic, our tests missed measured gaps by 0.5 eV on average, and by up to 2.4. Octopus calculates the U's and the bands, and Quantum ESPRESSO checks the gap with the same U's. Our own scripts read the gaps from them."}, "notes": ["Octopus calculated a U, less its J, for each shell below, from its own orbitals and occupations by ACBN0, self-consistently in PBEsol, without spin or spin–orbit coupling and with no atom moved.", "Hubbard U: Ag 4d 6.93, V 3d 0.71 and S 3p 3.55 eV. No other shell gets one. A state counts towards a U by its share on that shell, so the U is smaller, often by half, where the shell's band mixes with another.", "The band edges were sought on the k-mesh, and at the ground state's own edges and nearest valleys."], "values": {"band_gap_by_ACBN0_in_eV": 1.51, "mean_U_of_the_most_electronegative_anion's_p_shell_by_ACBN0_in_eV": 3.6}, "structure": {"origin_choice": 2, "cell": {"a": 5.765, "b": 12.811, "c": 21.943}, "sites": [["K", "16g", 0.125, 0.125, 0.443], ["Ag", "8a", 0.125, 0.125, 0.125], ["V", "8b", 0.125, 0.125, 0.625], ["S", "32h", 0.0787, 0.2733, 0.9332]], "relaxed_in": "r²SCAN+rVV10", "starting_structure": "a measured one from the Crystallography Open Database"}, "notes_on_the_results": {"notes": ["Band gap: those U's give 1.51 eV (Quantum ESPRESSO, which checks it, gives 1.53 eV). It is indirect, and the least direct one is 1.62 eV. In plain PBEsol, on the same structure, the gap is 1.26 eV."]}, "run_times": {"this_calculation": ["Octopus, PBEsol ACBN0 self-consistent DFT+U ground state with a second run without U (16 atoms, 16 k-points, 34×68×42 real-space grid): 39 min on 16 vCPUs (Intel Xeon)."]}}